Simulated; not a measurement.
{"formula": "CaSn", "space_group": "Cmcm", "property": "vacancy", "of": {"defect": "Sn vacancy", "charge": 0}, "method": {"name": "r²SCAN supercell, relaxed in a fixed cell", "program": "dft", "known_error": "In 25 pure metals the vacancy's energy was 0.3 eV from the measured one on average and up to 1.1 eV off; no alloy or metallic compound was checked, and of magnetic compounds only two oxides, whose O vacancies were 0.3 and 0.9 eV too high."}, "notes": ["It is in a supercell of 48 atoms that repeats every 11.5 Å.", "Its cell was run without spin, so no moment was looked for.", "In the compound the chemical potential of Sn is at most its element's, and wherever it is lower, the vacancy costs less by as much.", "The values leave out spin–orbit coupling."], "structure": {"cell": {"a": 4.818, "b": 11.522, "c": 4.37}, "sites": [["Ca", "4c", 0, 0.1335, 0.25], ["Sn", "4c", 0, 0.4155, 0.25]], "relaxed_in": "r²SCAN", "starting_structure": "a calculated one from the Materials Project"}, "values": {"formation_energy_with_its_atom_put_in_its_element_eV": 1.73, "the_same_with_no_atom_moved_eV": 1.99, "element_as": "grey Sn (space group Fd-3m)", "change_of_net_moment_muB": null}, "ground_state": {"method": "r²SCAN", "program": "dft", "energy_above_hull_meV_per_atom": 0, "magnetic_order": "none"}, "notes_on_the_results": {"notes": ["Relaxing moves the nearest atoms: 2 Sn by 0.25 Å inwards; 7 Ca by between 0.06 Å inwards and 0.12 Å outwards.", "A learned potential (PET-OMat) gave DFT its first guess, and found no other low minimum by pushing the atoms around this vacancy."]}, "run_times": {"this_property": ["The learned potential PET-OMat, relaxations of a supercell with a vacancy (47 atoms, 1 defect position): 31 s on 16 vCPUs (AMD EPYC).", "r²SCAN relaxation in a fixed cell, 2 runs (16 k-points): 23 s (47 atoms, 5 steps) and 66 s (48 atoms, 4 steps) on 16 vCPUs.", "r²SCAN single point, 2 runs (4 atoms): 10 s (192 k-points) and 24 s (1,152 k-points) on 4 vCPUs (Intel Xeon).", "r²SCAN single point, 2 runs (47 atoms): 33 s (16 k-points) and 52 s (96 k-points) on 16 vCPUs.", "Together these used 57 vCPU-minutes.", "Its runs, timed or not, include those on the perfect crystal, but not any shared ones behind its element's energy."]}}